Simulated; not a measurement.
{"title": "A matched pair for the selective deposition of HfO₂: HfCl₄, with no inhibitor, on Cu(111) and on methoxylated cristobalite", "precursor": "HfCl₄ [hafnium tetrachloride]", "series": ["Selective deposition: each precursor, with no inhibitor, on two surfaces. The first is bare Cu(111), and the second is α-cristobalite SiO₂(101) with 4.9 OCH₃ per nm²", "Selective deposition: HfCl₄ [hafnium tetrachloride], with no inhibitor, on two surfaces. The first is bare Cu(111), and the second is each member in turn"], "method": "Plane-wave PAW DFT, on periodic slabs. Learned potentials quenched any glass and proposed the poses and paths, and r²SCAN+rVV10 refined the lowest, so it gives the structures, bond lengths and charges. The other functionals' energies are single points on those structures, with hybrids only where the slab has a gap. A lower pose or path may exist, and only a few sorts of first reaction were searched.", "known_errors": "Such calculations failed our test of whether they predict a measured selectivity. A kinetic rule, which we fixed beforehand, turned their energies into a call of growth on one surface, on the other, or with no selectivity. It was right for 22 of 50 published cases (44%), where always saying “no selectivity” is right for 25. Of the 25 selective cases it got 6 and had 3 backwards, and it called 9 of the other 25 selective. Where all the functionals agreed it was right for 19 of 38. On 24 further cases it got 11, as does that same guess. This tests the slabs, the energies and that rule together, and says nothing of any one energy's accuracy. The simpler comparisons of rates that are given here weren't tested themselves, and neither they nor the methods' agreement should be read as a forecast of whether or where a film grows. Each surface is one small, ideal patch, which is taken to stay as it is. A rate is that of the most reactive site that was found, however scarce, so a face with few such sites can seem as reactive as one with many. Steps, grain boundaries, dirt, later reactions, the precursor's decomposition in the gas and the growth of nuclei are left out, so a ratio of first steps' rates isn't a film's selectivity. This method's transition states missed our check against measurements: r²SCAN+rVV10 put 18 of 19, mostly of small molecules on silicon and metals, lower against the gas than experiments do, and was off by 0.38 eV on average (76% of their mean size, or 3.7 decades in a rate at 250 °C), and rev-vdW-DF2 by 0.30 eV (59%). A second check judged r²SCAN+rVV10's mean errors by pass marks that we fixed beforehand. Its measurements are mostly of small molecules, and its desorptions mostly of weakly bound ones, near 200 K. The 55 free-energy barriers to desorption from metals were 22% off, mostly too high, which passes, but is no better than guessing one value for all (rev-vdW-DF2 was 30% off, mostly too low, and misses). Without Au and Ag r²SCAN+rVV10's error is 32%, which would miss. The 31 on bare oxides and graphite were 18% off, which passes (rev-vdW-DF2 was 29% off, and misses). The 20 prefactors of desorption were 1.5 decades off, mostly too high, which only just passes, but is no better than guessing one value for all. The 16 free-energy barriers to a first reaction on metals were 26% off, mostly too low, which misses (rev-vdW-DF2 was 26% off, mostly too low, and misses). The 14 free-energy barriers to a layer's decomposition on metals were 51% off, mostly too high, which misses, and is no better than guessing one value for all (rev-vdW-DF2 was 50% off, and misses). The worst was four times too high, in a perfect layer that left its fragments no free site, and 3 more layers gave no value. The 10 chances that a precursor reacts at a collision were 4.2 decades off, too high in 8, which misses, and is no better than guessing one value for all (rev-vdW-DF2 was 4.0 decades off, too high in 8, and misses). About half of those references are our estimates from the dose that saturates a face, whereas the calculation is for its best site. The 12 chances that H₂ or CH₄ reacts at a collision with a metal were 1.6 decades off, too high in 12, which passes (rev-vdW-DF2 was 1.0 decades off, too high in 10, and passes). The 43 full layers' densities were 27% off, which misses. On metals the outcome was right for 42 of 43 molecules that react on heating, and 18 of 27 that leave whole, which misses. Another 5 of its slowest cases hadn't ended. No rate was checked for a precursor of Mo, Ru or Hf, on a native oxide, or for any precursor on a layer.", "definitions": "Energies are electronic ones, in eV, with no zero-point term. A binding energy, a top and a reaction energy count from the surface and the molecule apart, and are negative where they lie lower. A reaction's top is its highest saddle, or what stands in for one, and its products may lie higher still. Its barrier is that top above the whole molecule's bound state, as it's given. No barrier was searched between that state and the gas or a path's start, so the desorption barrier is taken as the binding's size. A reaction's values are those of the site where its path was followed, and its product may lie lower at another. A table of the fastest reaction's rates takes each method's own fastest at each temperature. A star marks what is bound to the surface, and ·H a molecule or ligand that has taken up a hydrogen.", "rates": {"about": "Rates are by transition-state theory, from each named method's energies on r²SCAN+rVV10's structures, with a value for each temperature. The spread is the range of the methods' logarithms. rev-vdW-DF2 and optB88-vdW are close kin, so their agreement shows little. Gases are ideal, with their translation, rigid rotation, symmetry number and spin. Calculated vibrations are r²SCAN+rVV10's harmonic ones, of the whole molecule and of the surface's light atoms that it engages. A small imaginary one counts as real, and any under 50 cm⁻¹ is raised to that. Estimated vibrations come from a rule of ours, which turns a gas's rigid motions into soft vibrations and is fitted to calculated ones, so their prefactors are only typical ones. On 919 calculated states, most of them outside that fit, it misses the free energy's thermal part by 12% on average (about 13-fold in a rate at 280 °C), and by far more with bulky ligands, so it's shifted to match a like calculated state where there is one. Every site is taken to cover 0.2 nm², to match the calculated one, to ignore its neighbours and to trap each molecule that strikes it while it's empty. Desorption follows from that by detailed balance. “At once” marks a constant over kT/h, about 10¹³ s⁻¹, where this theory fails and no spread is given. A reaction's rate is how fast an unreacted site is converted for good, if that were its only reaction. A product can fall back until its by-product leaves, or until a further step uses it up, which is assumed to take a second. Only the time that a site spends unreacted is counted, so a rate can exceed that step's. The rate includes the wait for a molecule, so it can't exceed the collisions, and methods that all reach that limit may still differ on the barrier. Tunnelling, other conformers and a weakly bound molecule's free gliding are left out, so the spread isn't the whole error. These are single steps on an ideal face, and not rates of growth.", "celsius": [150, 250, 350], "pressures_Pa": {"precursor": 10}}, "surfaces": {"Cu(111)": {"is": "bare Cu(111)", "work_function_eV": {"r²SCAN+rVV10": 4.93}}, "methoxylated cristobalite": {"is": "α-cristobalite SiO₂(101) with 4.9 OCH₃ per nm²", "slab's_band_edges_from_the_vacuum_eV": {"r²SCAN+rVV10": {"highest_filled": -6.72, "lowest_empty": -0.47}, "HSE06-D3(BJ)": {"highest_filled": -7.58, "lowest_empty": -0.55}}}}, "precursor_on_the_clean_surfaces": {"Cu(111)": {"cell": "0.88 nm², 64 atoms before the gas, 4×4 k-points and 510 eV", "whole_molecule": {"held_by": "4 bonds between its Hf and the face's Cu and 3 bonds between its Cl and the face's Cu", "shortest_distances_Å": {"its Hf to the face's Cu": 2.51, "its Cl to the face's Cu": 2.43}, "its_most_stretched_bond": "Hf–Cl, by 8%", "bader_charge_of_the_bound_molecule_e": -0.3, "binding_energy_eV": {"r²SCAN+rVV10": -1.24, "rev-vdW-DF2": -0.72, "optB88-vdW": -0.78, "spread": "0.52 eV (42%)"}, "vibrations": "calculated", "desorption": {"log10_prefactor_per_second_at_250_C": 16.5, "log10_rate_constant_per_second": {"r²SCAN+rVV10": [3.0, 5.6, 7.4], "rev-vdW-DF2": [9.2, 10.6, 11.6], "optB88-vdW": [8.5, 10.1, 11.1], "spread": [6.2, 5.0, 4.2]}}}, "fastest_reaction_by_r²SCAN+rVV10_at_250_C": {"equation": "HfCl₄ → HfCl₃* + Cl*", "doubts": ["Some of these results are doubtful; see the notes after them."], "sort": "scission of its Hf–Cl bond", "lengths_at_its_top_Å": {"Hf–Cl, parting": 2.95}, "bader_charge_of_the_gas's_atoms_at_its_end_e": -0.21, "barrier_eV": {"r²SCAN+rVV10": 0.13, "rev-vdW-DF2": 0.08, "optB88-vdW": 0.08, "spread": "0.05 eV (38%)"}, "top_eV": {"r²SCAN+rVV10": -1.11, "rev-vdW-DF2": -0.64, "optB88-vdW": -0.7, "spread": "0.47 eV (42%)"}, "reaction_energy_eV": {"r²SCAN+rVV10": -1.19, "rev-vdW-DF2": -0.71, "optB88-vdW": -0.77, "spread": "0.48 eV (40%)"}, "vibrations": "calculated", "log10_prefactor_per_second_at_250_C": 12.8, "notes_on_the_results": {"doubts": ["By r²SCAN+rVV10 at 250 °C its product mostly falls back, so its rate rests on the assumed further step, and would be higher if that is quicker, as when its parts move apart on the metal or one of them desorbs."]}}, "log10_rate_of_the_fastest_reaction_per_site_per_second": {"r²SCAN+rVV10": [0.0, -1.4, -3.1], "rev-vdW-DF2": [-4.6, -6.1, -7.0], "optB88-vdW": [-3.9, -5.5, -6.5], "spread": [4.6, 4.7, 3.9]}}, "methoxylated cristobalite": {"cell": "1.63 nm², 136 atoms before the gas, 1×1 k-points and 540 eV", "whole_molecule": {"held_by": "2 bonds between its Hf and the face's O", "shortest_distances_Å": {"its Hf to the face's O": 2.28}, "its_most_stretched_bond": "Hf–Cl, by 4%", "bader_charge_of_the_bound_molecule_e": -0.06, "binding_energy_eV": {"r²SCAN+rVV10": -1.07, "rev-vdW-DF2": -0.74, "optB88-vdW": -1.04, "HSE06-D3(BJ)": -1.06, "ωB97M-V": -1.22, "spread": "0.48 eV (45%)"}, "vibrations": "calculated", "desorption": {"log10_prefactor_per_second_at_250_C": 17.1, "log10_rate_constant_per_second": {"r²SCAN+rVV10": [5.6, 7.8, 9.3], "rev-vdW-DF2": [9.5, 11.0, 11.9], "optB88-vdW": [5.9, 8.1, 9.5], "HSE06-D3(BJ)": [5.8, 8.0, 9.4], "ωB97M-V": [3.8, 6.4, 8.1], "spread": [5.7, 4.6, 3.8]}}}, "fastest_reaction_by_r²SCAN+rVV10_at_250_C": {"equation": "OMe* + HfCl₄ → Cl* + HfCl₃(OMe)", "sort": "a swap of its Cl for the face's OMe", "lengths_at_its_top_Å": {"O–Si, parting": 1.77, "Hf–O, forming": 2.17, "Cl–Si, forming": 2.53}, "barrier_eV": {"r²SCAN+rVV10": 1.39, "rev-vdW-DF2": 1.3, "optB88-vdW": 1.36, "HSE06-D3(BJ)": 1.4, "ωB97M-V": 1.41, "spread": "0.11 eV (8%)"}, "top_eV": {"r²SCAN+rVV10": 0.32, "rev-vdW-DF2": 0.56, "optB88-vdW": 0.32, "HSE06-D3(BJ)": 0.35, "ωB97M-V": 0.19, "spread": "0.37 eV (116%)"}, "reaction_energy_with_the_by_product_in_the_gas_eV": {"r²SCAN+rVV10": 0.38, "rev-vdW-DF2": 0.32, "optB88-vdW": 0.37, "HSE06-D3(BJ)": 0.32, "ωB97M-V": 0.38, "spread": "0.06 eV (16%)"}, "desorption_barrier_of_the_by_product_eV": {"r²SCAN+rVV10": 0.3, "rev-vdW-DF2": 0.04, "optB88-vdW": 0.35, "HSE06-D3(BJ)": 0.26, "ωB97M-V": 0.4, "spread": "0.36 eV (120%)"}, "vibrations": "calculated", "log10_prefactor_per_second_at_250_C": 11.3}, "log10_rate_of_the_fastest_reaction_per_site_per_second": {"r²SCAN+rVV10": [-6.6, -5.7, -5.1], "rev-vdW-DF2": [-9.5, -8.0, -7.0], "optB88-vdW": [-6.6, -5.7, -5.1], "HSE06-D3(BJ)": [-7.0, -6.0, -5.3], "ωB97M-V": [-5.5, -4.4, -4.0], "spread": [4.0, 3.6, 3.0]}, "other_reactions": [{"equation": "HfCl₄ → HfCl₃* + Cl*, opening one of the face's Si–O bonds", "doubts": ["Some of these results are doubtful; see the notes after them."], "r²SCAN+rVV10": {"top_eV": 0.68, "reaction_energy_eV": 0.41}, "notes_on_the_results": {"doubts": ["At 250 °C its product mostly falls back.", "One of its bonds parts where no saddle was located, so its saddle is that of another stage."]}}]}}, "comparison": {"about": "These are calculated steps on ideal slabs, and no forecast of whether or where a film grows, even where the methods agree. A rule that we built on such steps called 22 of 50 published cases of selective deposition rightly (44%), where always saying “no selectivity” gets 25. What follows comes from the same states as the rates above. The precursor's uptake is how often an empty site gains it for at least a second. Where the bound molecule stays that long, every collision is assumed to count, less any that a calculated saddle before that state turns back. Otherwise it's the collisions times the chance of its likeliest reaction that leaves its central atom there. It has a range where a product can fall back or carry that atom off, or where the whole molecule, if it ignored its neighbours, would fill most sites but leaves within a second, as the further step that uses that state up takes a second or no time. Where r²SCAN+rVV10 has a by-product leave within that second, its calculated exit is the further step, and gives no range.", "log10_of_the_precursor's_uptake_on_Cu(111)_over_that_on_methoxylated cristobalite": {"r²SCAN+rVV10": ["7.7 to 24.5", "4.3 to 23.4", "2.0 to 22.7"], "rev-vdW-DF2": ["4.8 to 28.5", "1.9 to 26.6", "0.0 to 25.3"], "optB88-vdW": ["2.7 to 25.1", "0.2 to 23.9", "-1.4 to 23.1"], "spread": [5.0, 4.1, 3.4]}, "at_250_C": "By r²SCAN+rVV10, on Cu(111) the precursor is taken up by reacting (HfCl₄ → HfCl₃* + Cl*), at about 10^-1 s⁻¹, or at about 10^4 s⁻¹ if that product, which can fall back, is used up at once. On methoxylated cristobalite the precursor is taken up by reacting (HfCl₄ → HfCl₃* + Cl*, opening one of the face's Si–O bonds), at under 10^-10 s⁻¹, or at about 10^-6 s⁻¹ if the product of another path (OMe* + HfCl₄ → Cl* + HfCl₃(OMe)), which can fall back or desorb, is used up at once. On methoxylated cristobalite part of that reaction's way has no calculated top, so the rate may be too high. Its calculated uptake is at least tenfold faster on Cu(111) by r²SCAN+rVV10 and rev-vdW-DF2, but left undecided between the two by optB88-vdW."}, "run_times": {"about": "Measured hours of all the calculations that this pair draws on, most of which other records share. A card is a GPU.", "programs": ["dft", "dft", "PET-MAD-S 1.6.0", "dft-python", "simple-dftd3 1.7"], "r²SCAN+rVV10": {"core_hours": 185.53}, "rev-vdW-DF2": {"core_hours": 14.97}, "optB88-vdW": {"core_hours": 11.73}, "HSE06-D3(BJ)": {"core_hours": 14.16}, "ωB97M-V": {"core_hours": 61.56}, "searches, and other runs": {"core_hours": 102.94, "card_hours": 0.06}}}